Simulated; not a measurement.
{"formula": "Pb2MgWO6", "space_group": "Fm-3m", "property": "surface energy and band edges", "of": {"face": "(2 1 0)", "termination": "half a plane of Pb2O2, with MgWO4 at 0.88 Å beneath it as cut"}, "method": {"name": "r²SCAN on a slab, with HSE06 for the band edges that are marked so", "program": "dft", "known_error": "In our tests on ten faces, ionisation energies were on average 0.4 eV off in HSE06 and 0.8 in r²SCAN, and up to 1.1 and 1.7 too low (MgO), and seven faces' affinities 0.3 and 0.4 eV off on average, and up to 0.9 and 1.2; the surface energy is untested."}, "notes": ["The band edges are the crystal's own, and leave out the face's states in the gap.", "The cut leaves half of one plane on each side, and a face that ends in a whole plane can have very different values.", "The cut breaks 28.2 Pb–O (2.82 Å), 5.6 Mg–O (2.07 Å) and 2.8 W–O (1.92 Å) bonds per nm², for the two new faces together.", "The slab is bare and stoichiometric. A learned potential (PET-OMat) chose its cut and starting positions, from which r²SCAN relaxed it, with its middle held. A reconstruction may have been missed.", "The remaining notes are on the crystal's structure and ground state.", "A real form can lie above another if it is made at high pressure or temperature. DFT can also misrank two forms, as r²SCAN puts rutile above anatase, and hcp Co above bcc.", "The gap in r²SCAN is typically 20 to 30% too narrow, by our tests."], "caution": "Some of these results are doubtful; see the notes after them.", "structure": {"cell": {"a": 7.971}, "sites": [["Pb", "8c", 0.25, 0.25, 0.25], ["Mg", "4a", 0, 0, 0], ["W", "4b", 0.5, 0.5, 0.5], ["O", "24e", 0.2591, 0, 0]], "relaxed_in": "r²SCAN", "starting_structure": "a calculated one from the Materials Project", "slab": {"atoms": 90, "thickness_A": 16.0, "surface_cell": {"a": 7.97, "b": 9.76, "gamma": 114.1}}}, "values": {"surface_energy_J_per_m2": 0.76, "ionisation_energy_eV": 6.12, "electron_affinity_eV": 3.31, "ionisation_energy_hse06_eV": 6.53, "electron_affinity_hse06_eV": 3.01, "gap_at_face_eV": 2.7, "filled_surface_states_above_valence_top_eV": 0.11, "tensile_surface_stress_averaged_over_directions_N_per_m": 0.2, "outer_atoms_move_out_from_slab_middle_A": {"O": 0.58, "Pb": -0.24}}, "ground_state": {"method": "r²SCAN", "program": "dft", "energy_above_hull_meV_per_atom": 16, "magnetic_order": "none"}, "notes_on_the_results": {"notes": ["Relaxing moves O atoms by up to 1.3 Å, so the values are of a face that has rearranged, and may no longer end as it was cut.", "The surface energy isn't converged with thickness: a thinner slab gives 0.88 J/m².", "Relaxed in a learned potential, the crystal itself gains a little by distorting, which may have lowered this surface energy by up to 0.07 J/m².", "The values leave out spin–orbit coupling, which takes the crystal's gap from 2.81 to 2.72 eV, and can move both band edges.", "Another cut of this face, which the learned potential puts about as low or lower, wasn't calculated to the end or failed a check.", "The remaining notes are on the crystal's structure and ground state.", "The crystal lies 16 meV per atom above another structure of this formula, a measured one (COD 1001662) in space group Pnma."]}, "run_times": {"this_property": ["The learned potential PET-OMat, first guess at the structure, which DFT may not use (10 atoms): 9 s on 4 vCPUs (AMD EPYC).", "The learned potential PET-OMat, screening and relaxations of candidate slabs, 3 runs (at most 128 atoms): from 93 s (1 face) to 7.5 min (8 faces) on 16 vCPUs (AMD EPYC), summing to 11 min.", "r²SCAN relaxation in a fixed cell (60 atoms, 6 k-points, cell with vacuum, 10 steps): 98 s on 16 vCPUs (Intel Xeon).", "r²SCAN relaxation in a fixed cell, 2 runs (9 k-points, cell with vacuum): 31 s (30 atoms, 5 steps) and 36 s (40 atoms, 7 steps) on 4 vCPUs.", "r²SCAN single point, 6 runs: from 5 s (10 atoms, 112 k-points) to 79 s (60 atoms, 9 k-points, cell with vacuum) on 4 vCPUs, summing to 2.9 min.", "r²SCAN relaxation in a fixed cell, 5 runs (cell with vacuum): from 10 s (50 atoms, 9 k-points, 7 steps) to 1.9 min (90 atoms, 6 k-points, 11 steps) on 16 vCPUs, summing to 5.5 min.", "r²SCAN single point, 6 runs (cell with vacuum): from 20 s (50 atoms, 16 k-points) to 57 s (90 atoms, 9 k-points) on 16 vCPUs (Intel Xeon), summing to 3.5 min.", "r²SCAN single point, 2 runs (cell with vacuum): 18 s (30 atoms, 9 k-points) and 47 s (40 atoms, 6 k-points) on 4 vCPUs (Intel Xeon).", "r²SCAN single point with band energies, 4 runs (cell with vacuum): from 24 s (60 atoms, 12 k-points, bands at 22 k-points) to 92 s (90 atoms, 9 k-points, bands at 17 k-points) on 16 vCPUs, summing to 4.0 min.", "r²SCAN single point with band energies (10 atoms, 4×4×4 k-mesh, bands at 1 k-point): 5 s on 4 vCPUs (Intel Xeon).", "HSE06 single point (10 atoms, 4×4×4 k-mesh): 8 s on 16 vCPUs (Intel Xeon).", "HSE06 single point, 3 runs (cell with vacuum): from 36 s (30 atoms, 9 k-points) to 2.3 min (60 atoms, 4 k-points) on 16 vCPUs (Intel Xeon), summing to 4.4 min.", "Together these used 8.4 vCPU-hours.", "These runs were for 4 cuts of its faces together."]}}